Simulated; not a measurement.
{"formula": "NiRuIr", "space_group": "Imm2", "property": "Mössbauer parameters", "of": {"nucleus": "193Ir"}, "method": {"name": "r²SCAN", "program": "dft", "known_error": "These runs use's own PAW data, which differ from the ground state's."}, "notes": ["Spin–orbit coupling is left out, which can move the gradients at and beside Ir. In our tests it moved some heavy elements' by next to nothing, and Bi's in Bi₂Se₃ by over half."], "values": {"sites": {"Ir": {"isomer_shift_mm_per_s": 1.01, "quadrupole_splitting_mm_per_s": -1.03, "Vzz_1e21_V_per_m2": -6.67, "asymmetry": 0.03, "Vzz_axis": "along a (towards a neighbouring Ir)"}}}, "structure": {"cell": {"a": 2.683, "b": 3.661, "c": 7.805}, "sites": [["Ni", "2a", 0, 0, 0], ["Ru", "2a", 0, 0, 0.3351], ["Ir", "2a", 0, 0, 0.6667]], "relaxed_in": "r²SCAN", "starting_structure": "a calculated one from the Alexandria database"}, "ground_state": {"method": "r²SCAN", "program": "dft", "energy_above_hull_meV_per_atom": 28, "magnetic_order": "none"}, "notes_on_the_results": {"notes": ["The parameters are for atoms at rest. Velocities are for the γ ray of 73 keV. The splitting has the sign of eQVzz, for the ground level's tabulated quadrupole moment Q of +751 mb (Stone, IAEA, INDC(NDS)-0833, 2021).", "By Löwdin's projections in the DFT code, Ir's d orbitals hold 7.86 electrons, and dxy + dx²−y² − (dxz + dyz)/2 − dz² is −0.01, with z along the axis of Vzz. These counts move charge from anions to cations, so they compare only between sites with like neighbours, and to about 0.03 electron. A positive imbalance makes Vzz more positive, but uneven p orbitals, which aren't counted, often outweigh it.", "The isomer shift is against Ir metal, from the density at the nucleus by a straight line that is fitted to the measured shifts of 7 sites. So few sites make the known error itself unsure, and five of them are complex ions, which we calculated in salts of our own choice."]}, "run_times": {"this_property": ["r²SCAN single point with electric field gradients (3 atoms, 30,375 k-points): 6.7 min on 4 vCPUs (Intel Xeon).", "r²SCAN single point with electric field gradients on a coarser k-mesh as a check (3 atoms, 10,368 k-points): 84 s on 4 vCPUs (Intel Xeon).", "r²SCAN single point (3 atoms, 6,000 k-points): 57 s on 4 vCPUs (AMD EPYC).", "Together these used 36 vCPU-minutes."]}}